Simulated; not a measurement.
{"series": "Films of Ti(0001) between two crystals of Cu(111)", "what_changes": "the film's thickness", "about": "These values are gathered from the members' own records, and the series may have further members that aren't given here. A pair of members is compared in the methods that have both. The methods disagree on it if two put it in opposite orders, each by more than any stated margin, and it's otherwise too close to tell if one is within that margin. Signs are counted likewise. A percentage is null where the mean size is within the margin. Agreement between methods doesn't show that they're right.", "quantities": [{"quantity": "the specific resistance at 300 K, in fΩ m²", "methods_and_checks": ["Landauer transmission at zero bias between perfect leads, by plane-wave DFT, with every method on one structure. The value is 1/G − (1/G₁ + 1/G₂)/2, where G₁ and G₂ are the ballistic conductances of the two leads alone. This method missed its lab check. On sharp joins of 27 pairs of elemental metals, the main method differed from the resistances measured in cold, mostly sputtered multilayers by a factor of 1.8 on average, with 16 too high, and several off by over threefold. A magnet counted by a quarter of the sum of its two spins' resistances. Without the 4 pairs that mix most in those samples the mean factor was 1.6. Where two pairs' measurements differ by over 75%, it ordered them rightly 83% of the time. Through a layer of h-BN it was many orders of magnitude under the one measurement, whose transferred sheet may not have been in clean contact. We found no usable measurement for a conducting liner, a residue or a compound's join."], "members": [{"member": "1 atomic plane of Ti(0001)", "note": "4:3:4 cells of Cu:Ti:Cu, with their closest rows 30° apart and strains of up to 0.4%. The Ti is buckled or distorted, with its atoms 0.6 Å from its crystal's sites on average, and up to 0.8 Å. r²SCAN's resistance is with spin, and with moments of up to 1.1 μB at or near the film. Without spin the same structure has 0.985 fΩ m² (24% less). PBEsol kept moments too, so the value without spin needn't be the truer one. In PBEsol and LDA: some or all of the moments that the run started with faded. The largest moment between the leads is 1.1 μB in r²SCAN, 0.6 μB in PBEsol and 0.0 μB in LDA. Other forms, in r²SCAN: 0.787 (0.09 J/m² higher, and with no moments).", "r²SCAN": 1.3, "PBEsol": 1.01, "LDA": 0.953}, {"member": "2 atomic planes of Ti(0001)", "note": "4:3:4 cells of Cu:Ti:Cu, with their closest rows 30° apart and strains of up to 0.4%. Other forms, in r²SCAN: 3.09 (0.01 J/m² higher).", "r²SCAN": 3.03, "PBEsol": 2.28, "LAK": 3.81}, {"member": "4 atomic planes of Ti(0001)", "note": "4:3:4 cells of Cu:Ti:Cu, with their closest rows 30° apart and strains of up to 0.4%. Other forms, in r²SCAN: 4.85 (0.01 J/m² higher).", "r²SCAN": 4.98, "PBEsol": 4.11, "LAK": 5.56}, {"member": "7 atomic planes of Ti(0001)", "note": "4:3:4 cells of Cu:Ti:Cu, with their closest rows 30° apart and strains of up to 0.4%. Other forms, in r²SCAN: 6.61 (0.01 J/m² higher).", "r²SCAN": 6.77, "PBEsol": 6.23, "LAK": 7.18}], "agreement": {"margin": 0.02, "all methods": {"on_each_member's_sign": {"agree": 4, "disagree": 0}, "on_each_pair's_order": {"agree": 6, "disagree": 0}}, "PBEsol against r²SCAN": {"on_each_member's_sign": {"agree": 4, "disagree": 0}, "on_each_pair's_order": {"agree": 6, "disagree": 0}, "mean_difference": -0.612, "mean_absolute_difference_as_percent_of_the_mean_size": 15.2, "mean_absolute_difference_in_changes_between_members_as_percent_of_their_mean_size": 10.6}, "LAK against r²SCAN": {"on_each_member's_sign": {"agree": 3, "disagree": 0}, "on_each_pair's_order": {"agree": 3, "disagree": 0}, "mean_difference": 0.59, "mean_absolute_difference_as_percent_of_the_mean_size": 12.0, "mean_absolute_difference_in_changes_between_members_as_percent_of_their_mean_size": 9.9}}}, {"quantity": "the work of adhesion (the least, where several interfaces were parted), in J/m²", "methods_and_checks": ["Plane-wave DFT, at 0 K, with the other methods as single points. Works of adhesion missed our lab check, on 12 similar pairs, nearly all with Cu. Clean cells at 0 K differed from the measurements, most of which were made hot, by 99% of their size on average (10 too high)."], "members": [{"member": "1 atomic plane of Ti(0001)", "note": "4:3:4 cells of Cu:Ti:Cu, with their closest rows 30° apart and strains of up to 0.4%. The Ti is buckled or distorted, with its atoms 0.6 Å from its crystal's sites on average, and up to 0.8 Å.", "r²SCAN": 3.32, "PBEsol": 3.6, "RPBE": 2.77}, {"member": "2 atomic planes of Ti(0001)", "note": "4:3:4 cells of Cu:Ti:Cu, with their closest rows 30° apart and strains of up to 0.4%.", "r²SCAN": 3.3, "PBEsol": 3.6, "RPBE": 2.69}, {"member": "4 atomic planes of Ti(0001)", "note": "4:3:4 cells of Cu:Ti:Cu, with their closest rows 30° apart and strains of up to 0.4%.", "r²SCAN": 3.36, "PBEsol": 3.64, "RPBE": 2.73}, {"member": "7 atomic planes of Ti(0001)", "note": "4:3:4 cells of Cu:Ti:Cu, with their closest rows 30° apart and strains of up to 0.4%.", "r²SCAN": 3.38, "PBEsol": 3.66, "RPBE": 2.74}], "agreement": {"margin": 0.05, "all methods": {"on_each_member's_sign": {"agree": 4, "disagree": 0}, "on_each_pair's_order": {"agree": 0, "disagree": 0, "too_close_to_tell": 6}}, "PBEsol against r²SCAN": {"on_each_member's_sign": {"agree": 4, "disagree": 0}, "on_each_pair's_order": {"agree": 2, "disagree": 0, "too_close_to_tell": 4}, "mean_difference": 0.285, "mean_absolute_difference_as_percent_of_the_mean_size": 8.5, "mean_absolute_difference_in_changes_between_members_as_percent_of_their_mean_size": null}, "RPBE against r²SCAN": {"on_each_member's_sign": {"agree": 4, "disagree": 0}, "on_each_pair's_order": {"agree": 0, "disagree": 0, "too_close_to_tell": 6}, "mean_difference": -0.607, "mean_absolute_difference_as_percent_of_the_mean_size": 18.2, "mean_absolute_difference_in_changes_between_members_as_percent_of_their_mean_size": null}}}]}